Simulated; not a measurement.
{"material": "Al(111) on NbC(001) (rock salt structure)", "family": "metal films on ceramics with which they would react", "design": {"metal": "Al(111)", "substrate": "NbC(001)"}, "interface": "Al(111) on NbC(001) (rock salt structure)", "metal_structure": "fcc", "model": "A clean film on a clean face, at 0 K. It is strained to a common cell with at least six of its atoms to a layer, and never to a smaller one or a multiple of that, even where the two lattices match, so it usually meets the face at many different sites. The work of adhesion is the work to part them, or twice the metal's surface energy if that is less. The contact angle follows from it by the Young–Dupré equation.", "method": "r²SCAN+rVV10 with PAW at 450 eV, in the DFT code. The learned potential PET-MAD searched for the face's reconstruction and the film's placing, and DFT relaxed the lowest that it found, with the ceramic's lower half held and the film's outer layers rigid. There is no dipole correction. Each material's crystal and surface energy, and an insulator's band edges, were calculated once beforehand, and aren't among this design's timed runs.", "check_against_measurements": {"summary": "This method failed its check. On 45 pairs that would react, changes in the work of adhesion were 1.3 J/m² from those of liquid drops, mostly read at second hand, where 0.45 was allowed and predicting none gives 0.94. Under half of the large changes had the right sign. The drops' works were divided by 0.78, for temperature. A real drop lies on the products of its reaction, while this film lies on the unreacted crystal. The angle was not scored, and the height and any barrier are unchecked.", "properties": {}}, "work_of_adhesion_J_per_m2": 1.69, "work_to_part_J_per_m2": 1.69, "work_to_part_before_sides_relax_J_per_m2": 2.07, "work_to_part_by_PET_MAD_J_per_m2": 1.32, "given_back_as_sides_relax_J_per_m2": {"film": 0.24, "ceramic": 0.13}, "contact_angle_degrees": 50, "metal_surface_energy_J_per_m2": 1.03, "ceramic_surface_energy_mean_of_both_faces_J_per_m2": 1.97, "first_layer_above_highest_ceramic_atom_angstrom": 2.32, "first_layer_to_nearest_ceramic_atom": {"Al–Nb": {"least_angstrom": 2.8, "mean_angstrom": 2.88, "film_atoms": 15, "film_atoms_near_the_least": 15, "near_means_within_angstrom": 0.35}, "Al–C": {"least_angstrom": 2.14, "mean_angstrom": 2.62, "film_atoms": 15, "film_atoms_near_the_least": 7, "near_means_within_angstrom": 0.35}}, "in_the_top_angstrom_of_a_cell_of_the_bare_face": "1 C and 1 Nb", "area_angstrom2": 100.1, "film_principal_strains": [0.0034, -0.0345], "angle_as_laid_between_film_shortest_in_plane_bond_and_face_shortest_repeat_degrees": 4.4, "k_mesh": [3, 3, 1], "structure_relaxed_by_PET_MAD": {"cell_angstrom": [[3.165, 9.494, 0.0], [-9.494, 3.165, 0.0], [0.0, 0.0, 27.176]], "elements": ["Nb", "Nb", "Nb", "Nb", "Nb", "Nb", "Nb", "Nb", "Nb", "Nb", "C", "C", "C", "C", "C", "C", "C", "C", "C", "C", "Nb", "Nb", "Nb", "Nb", "Nb", "Nb", "Nb", "Nb", "Nb", "Nb", "C", "C", "C", "C", "C", "C", "C", "C", "C", "C", "Nb", "Nb", "Nb", "Nb", "Nb", "Nb", "Nb", "Nb", "Nb", "Nb", "C", "C", "C", "C", "C", "C", "C", "C", "C", "C", "Nb", "Nb", "Nb", "Nb", "Nb", "Nb", "Nb", "Nb", "Nb", "Nb", "C", "C", "C", "C", "C", "C", "C", "C", "C", "C", "Al", "Al", "Al", "Al", "Al", "Al", "Al", "Al", "Al", "Al", "Al", "Al", "Al", "Al", "Al", "Al", "Al", "Al", "Al", "Al", "Al", "Al", "Al", "Al", "Al", "Al", "Al", "Al", "Al", "Al", "Al", "Al", "Al", "Al", "Al", "Al", "Al", "Al", "Al", "Al", "Al", "Al", "Al", "Al", "Al", "Al", "Al", "Al", "Al", "Al", "Al", "Al", "Al", "Al", "Al", "Al", "Al", "Al", "Al", "Al"], "positions_angstrom": [[-4.747, 4.746, 5.676], [-4.747, 7.911, 5.676], [-4.747, 11.076, 5.676], [-1.583, 4.746, 5.676], [-1.583, 7.911, 5.676], [-1.583, 11.076, 5.676], [-7.912, 4.746, 5.676], [1.582, 4.746, 5.676], [1.582, 7.911, 5.676], [-1.583, 1.582, 5.676], [-6.33, 6.328, 5.5], [-6.33, 9.492, 5.5], [3.164, 9.492, 5.5], [-3.165, 6.328, 5.5], [-3.165, 9.492, 5.5], [-6.33, 3.163, 5.5], [-0.001, 3.163, 5.5], [-0.001, 6.328, 5.5], [-0.001, 9.492, 5.5], [-3.165, 3.163, 5.5], [-6.329, 3.164, 7.774], [-6.329, 6.329, 7.774], [-6.329, 9.494, 7.774], [-3.164, 3.164, 7.774], [-3.164, 6.329, 7.774], [-3.164, 9.494, 7.774], [0.0, 0.0, 7.774], [-0.0, 3.164, 7.774], [-0.0, 6.329, 7.774], [-0.0, 9.494, 7.774], [-4.747, 4.747, 7.774], [-4.747, 7.911, 7.774], [-4.747, 11.076, 7.774], [-1.582, 4.747, 7.774], [-1.582, 7.911, 7.774], [-4.747, 1.582, 7.774], [-7.911, 4.747, 7.774], [1.582, 4.747, 7.774], [1.582, 7.911, 7.774], [-1.582, 1.582, 7.774], [-4.734, 4.735, 10.016], [-4.749, 7.915, 9.994], [-4.741, 11.073, 9.992], [-1.592, 4.742, 10.031], [-1.595, 7.908, 10.019], [-4.749, 1.583, 10.02], [-7.922, 4.769, 10.018], [1.583, 4.744, 10.022], [1.594, 7.919, 10.016], [-1.57, 1.596, 10.033], [-6.323, 6.323, 9.994], [-6.332, 9.492, 9.983], [0.008, 0.002, 9.986], [-3.17, 6.326, 9.982], [-3.162, 9.492, 9.976], [-6.334, 3.17, 9.987], [-0.002, 3.175, 10.029], [0.001, 6.33, 10.015], [0.003, 9.493, 10.015], [-3.163, 3.155, 10.025], [-6.341, 3.139, 12.128], [-6.323, 6.332, 12.142], [-6.308, 9.5, 12.125], [-3.156, 3.168, 12.189], [-3.178, 6.348, 12.129], [-3.18, 9.488, 12.121], [-9.473, 3.158, 12.128], [-0.016, 3.184, 12.196], [-0.005, 6.34, 12.153], [0.009, 9.5, 12.152], [-4.762, 4.715, 12.34], [-4.754, 7.897, 12.406], [-4.744, 11.084, 12.418], [-1.602, 4.771, 12.422], [-1.592, 7.923, 12.364], [-1.591, 11.057, 12.347], [-7.9, 4.777, 12.353], [-7.902, 7.935, 12.328], [1.597, 7.908, 12.341], [-1.563, 1.567, 12.408], [-4.769, 9.525, 14.572], [-4.863, 6.86, 14.526], [-1.946, 13.673, 14.431], [-2.198, 10.883, 14.41], [-7.304, 10.999, 14.392], [-7.433, 8.139, 14.381], [-7.671, 5.372, 14.455], [-4.698, 12.189, 14.556], [-9.494, 12.492, 15.04], [-9.617, 9.691, 15.04], [-9.827, 6.937, 15.017], [-7.14, 13.818, 14.498], [-2.314, 8.018, 14.417], [-11.99, 8.369, 14.543], [-9.296, 15.258, 15.012], [-3.939, 10.861, 16.896], [-4.143, 8.112, 16.899], [-4.359, 5.367, 16.879], [-1.473, 12.13, 17.053], [-6.261, 12.298, 16.952], [-6.461, 9.566, 16.953], [-6.664, 6.834, 16.91], [-3.721, 13.604, 16.858], [-8.538, 13.815, 17.139], [-8.736, 11.056, 17.141], [-8.937, 8.289, 17.157], [-6.014, 15.002, 17.101], [-11.17, 12.545, 17.075], [-11.363, 9.806, 17.058], [-11.542, 7.092, 17.136], [-3.004, 12.172, 19.373], [-3.214, 9.43, 19.373], [-3.426, 6.687, 19.373], [-3.636, 3.944, 19.373], [-5.324, 13.649, 19.373], [-5.535, 10.906, 19.373], [-5.746, 8.164, 19.373], [-5.957, 5.421, 19.373], [-7.645, 15.126, 19.373], [-7.856, 12.383, 19.373], [-8.067, 9.641, 19.373], [-8.278, 6.898, 19.373], [-10.176, 13.86, 19.373], [-10.388, 11.117, 19.373], [-10.598, 8.375, 19.373], [-4.832, 9.5, 21.676], [-5.043, 6.757, 21.676], [-2.089, 13.508, 21.676], [-2.3, 10.766, 21.676], [-7.153, 10.977, 21.676], [-7.364, 8.234, 21.676], [-7.574, 5.492, 21.676], [-4.621, 12.242, 21.676], [-9.473, 12.454, 21.676], [-9.684, 9.711, 21.676], [-9.895, 6.968, 21.676], [-6.942, 13.719, 21.676], [-2.511, 8.023, 21.676], [-12.216, 8.445, 21.676], [-9.262, 15.196, 21.676]]}, "structure_relaxed_by_DFT": {"cell_angstrom": [[3.165, 9.494, 0.0], [-9.494, 3.165, 0.0], [0.0, 0.0, 27.176]], "elements": ["Nb", "Nb", "Nb", "Nb", "Nb", "Nb", "Nb", "Nb", "Nb", "Nb", "C", "C", "C", "C", "C", "C", "C", "C", "C", "C", "Nb", "Nb", "Nb", "Nb", "Nb", "Nb", "Nb", "Nb", "Nb", "Nb", "C", "C", "C", "C", "C", "C", "C", "C", "C", "C", "Nb", "Nb", "Nb", "Nb", "Nb", "Nb", "Nb", "Nb", "Nb", "Nb", "C", "C", "C", "C", "C", "C", "C", "C", "C", "C", "Nb", "Nb", "Nb", "Nb", "Nb", "Nb", "Nb", "Nb", "Nb", "Nb", "C", "C", "C", "C", "C", "C", "C", "C", "C", "C", "Al", "Al", "Al", "Al", "Al", "Al", "Al", "Al", "Al", "Al", "Al", "Al", "Al", "Al", "Al", "Al", "Al", "Al", "Al", "Al", "Al", "Al", "Al", "Al", "Al", "Al", "Al", "Al", "Al", "Al", "Al", "Al", "Al", "Al", "Al", "Al", "Al", "Al", "Al", "Al", "Al", "Al", "Al", "Al", "Al", "Al", "Al", "Al", "Al", "Al", "Al", "Al", "Al", "Al", "Al", "Al", "Al", "Al", "Al", "Al"], "positions_angstrom": [[-4.747, 4.746, 5.676], [-4.747, 7.911, 5.676], [-4.747, 11.076, 5.676], [-1.583, 4.746, 5.676], [-1.583, 7.911, 5.676], [-1.583, 11.076, 5.676], [-7.912, 4.746, 5.676], [1.582, 4.746, 5.676], [1.582, 7.911, 5.676], [-1.583, 1.582, 5.676], [-6.33, 6.328, 5.5], [-6.33, 9.492, 5.5], [3.164, 9.492, 5.5], [-3.165, 6.328, 5.5], [-3.165, 9.492, 5.5], [-6.33, 3.163, 5.5], [-0.001, 3.163, 5.5], [-0.001, 6.328, 5.5], [-0.001, 9.492, 5.5], [-3.165, 3.163, 5.5], [-6.329, 3.164, 7.774], [-6.329, 6.329, 7.774], [-6.329, 9.494, 7.774], [-3.164, 3.164, 7.774], [-3.164, 6.329, 7.774], [-3.164, 9.494, 7.774], [0.0, 0.0, 7.774], [0.0, 3.164, 7.774], [0.0, 6.329, 7.774], [0.0, 9.494, 7.774], [-4.747, 4.747, 7.774], [-4.747, 7.911, 7.774], [-4.747, 11.076, 7.774], [-1.582, 4.747, 7.774], [-1.582, 7.911, 7.774], [-4.747, 1.582, 7.774], [-7.911, 4.747, 7.774], [1.582, 4.747, 7.774], [1.582, 7.911, 7.774], [-1.582, 1.582, 7.774], [-4.746, 4.726, 10.005], [-4.748, 7.896, 9.982], [-4.749, 11.077, 9.975], [-1.596, 4.744, 10.003], [-1.596, 7.914, 10.013], [-4.753, 1.573, 10.012], [-7.914, 4.768, 9.999], [1.585, 4.749, 10.007], [1.591, 7.914, 10.008], [-1.575, 1.59, 10.011], [-6.327, 6.322, 10.011], [-6.333, 9.486, 9.999], [-0.003, 0.006, 10.003], [-3.166, 6.325, 10.005], [-3.167, 9.494, 9.991], [-6.333, 3.165, 10.002], [-0.004, 3.176, 10.028], [-0.005, 6.334, 10.039], [0.003, 9.492, 10.045], [-3.166, 3.154, 10.035], [-6.358, 3.125, 12.144], [-6.311, 6.328, 12.159], [-6.286, 9.505, 12.125], [-3.151, 3.188, 12.183], [-3.176, 6.324, 12.153], [-3.218, 9.473, 12.127], [-9.46, 3.168, 12.133], [-0.015, 3.173, 12.174], [-0.008, 6.321, 12.173], [0.003, 9.509, 12.185], [-4.761, 4.708, 12.284], [-4.752, 7.888, 12.285], [-4.748, 11.083, 12.273], [-1.59, 4.749, 12.328], [-1.602, 7.912, 12.303], [-1.599, 11.056, 12.283], [-7.903, 4.781, 12.295], [-7.899, 7.937, 12.279], [1.598, 7.912, 12.286], [-1.566, 1.571, 12.335], [-4.8, 9.567, 14.7], [-4.912, 6.916, 14.607], [-1.943, 13.729, 14.416], [-2.14, 10.915, 14.374], [-7.348, 11.008, 14.373], [-7.494, 8.137, 14.372], [-7.706, 5.371, 14.466], [-4.711, 12.221, 14.662], [-9.488, 12.518, 15.078], [-9.631, 9.711, 15.069], [-9.893, 6.973, 14.976], [-7.151, 13.815, 14.536], [-2.267, 8.056, 14.399], [-12.065, 8.484, 14.723], [-9.286, 15.303, 15.024], [-3.949, 10.878, 17.032], [-4.157, 8.126, 17.025], [-4.378, 5.372, 16.986], [-1.47, 12.128, 17.119], [-6.277, 12.327, 17.081], [-6.484, 9.587, 17.073], [-6.686, 6.848, 17.023], [-3.734, 13.618, 16.99], [-8.559, 13.838, 17.227], [-8.759, 11.075, 17.228], [-8.963, 8.304, 17.225], [-6.03, 15.04, 17.158], [-11.179, 12.555, 17.151], [-11.369, 9.829, 17.165], [-11.544, 7.098, 17.226], [-3.016, 12.195, 19.457], [-3.227, 9.452, 19.457], [-3.438, 6.71, 19.457], [-3.649, 3.967, 19.457], [-5.337, 13.672, 19.457], [-5.548, 10.929, 19.457], [-5.759, 8.187, 19.457], [-5.97, 5.444, 19.457], [-7.658, 15.149, 19.457], [-7.869, 12.406, 19.457], [-8.08, 9.663, 19.457], [-8.291, 6.921, 19.457], [-10.189, 13.883, 19.457], [-10.4, 11.14, 19.457], [-10.611, 8.398, 19.457], [-4.845, 9.523, 21.76], [-5.056, 6.78, 21.76], [-2.102, 13.531, 21.76], [-2.313, 10.788, 21.76], [-7.165, 11.0, 21.76], [-7.376, 8.257, 21.76], [-7.587, 5.514, 21.76], [-4.634, 12.265, 21.76], [-9.486, 12.476, 21.76], [-9.697, 9.734, 21.76], [-9.908, 6.991, 21.76], [-6.954, 13.742, 21.76], [-2.524, 8.046, 21.76], [-12.229, 8.468, 21.76], [-9.275, 15.219, 21.76]]}, "notes_on_the_results": {"warnings": ["By PET-MAD's energies of known phases, these two would react, by 0.17 eV an atom. This is their contact before any new phase has grown."]}, "run_times": ["search of a film's placings with PET-MAD (140 atoms): 131 s on 16 vCPUs (AMD EPYC).", "r²SCAN+rVV10 relaxation of a slab, 5 runs (60 to 140 atoms): 79 to 1,500 s each on 16 vCPUs (Intel Xeon)."]}